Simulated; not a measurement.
{"formula": "CaRhAl4Si2", "space_group": "P4/mmm", "property": "optical response and colour of a metal", "method": {"name": "r²SCAN", "program": "dft", "known_error": "In our tests on 21 metals, its reflectance near 633 nm missed the measured one by 4 percentage points in the median, but by 19 to 28 in copper, TiN and AuAl₂, and in an earlier test by 38 in VN."}, "notes": ["The spectrum is that of independent particles, without local fields or spin–orbit coupling. The free electrons' damping isn't calculated, but taken as 0.1 eV. The transitions between bands are smeared by 0.1 eV, and their lifetimes, which would smooth peaks and dips, are left out.", "A reflectance is a flat surface's at normal incidence, and the colour is that of its mirror reflection in daylight. They and ε are means over polarisations. The film is free-standing and has that mean ε, and the sunlight is AM1.5G. The sphere is far smaller than the wavelength, and a value for a range is a mean over photon energy. The dip is the lowest clear local minimum from 390 to 750 nm, and its place is only rough.", "The lowest plasmon is taken as the first energy at which ε₁ rises through zero with an ε₂ under 2, or under 5 if that zero is sharp. The strongest peak of energy loss can lie far higher. Over 8 eV ε₁ often grazes zero, so the plasmon can be many eV wide, and another zero could have counted. Its energy hasn't been tested against measurement."], "structure": {"cell": {"a": 4.122, "c": 8.369}, "sites": [["Ca", "1a", 0, 0, 0], ["Rh", "1b", 0, 0, 0.5], ["Al", "4i", 0, 0.5, 0.3314], ["Si", "2h", 0.5, 0.5, 0.1409]], "relaxed_in": "r²SCAN", "starting_structure": "a calculated one, made by putting other elements into a structure from the Materials Project or the Crystallography Open Database and relaxing it with the learned potential PET-OMat"}, "values": {"unscreened_plasma_energy_of_free_electrons_eV": 3.5, "least_unscreened_plasma_energy_over_polarisations_eV": 2.54, "polarisation_of_plasmon_and_onset": "across c", "lowest_plasmon_eV": 16.0, "interband_onset_eV": null, "reflectance_percent": {"450 nm": 51, "550 nm": 51, "633 nm": 51, "650 nm": 51}, "permittivity_at_633_nm": {"ε1": 6.4, "ε2": 23}, "dip_in_reflectance": {"wavelength_nm": 430, "reflectance_percent": 50}, "interband_ε2": {"0.5 eV": 23, "0.75 eV": 27, "1 eV": 19, "1.25 eV": 24, "1.5 eV": 28, "2 eV": 23, "3 eV": 19, "5 eV": 9.1}, "colour_CIELAB": {"L*": 77, "a*": -1, "b*": 1, "C*": 1}, "sunlight_absorbed_by_an_opaque_piece_percent": 47, "daylight_through_a_10_nm_film_percent": 20, "width_of_hyperbolic_range_eV": 0.0, "absorption_of_a_small_sphere_in_water_um2_per_um3": {"400 to 700 nm": 11, "700 to 1350 nm": 4.8}, "mean_interband_ε2_from_800_to_2500_nm": 24}, "ground_state": {"method": "r²SCAN", "program": "dft", "energy_above_hull_meV_per_atom": 0, "magnetic_order": "none"}, "notes_on_the_results": {"notes": ["The free electrons' plasma energy is 3.50 eV (3.9 across c and 2.5 along c). The plasmon is given for light polarised across c, where the crystal conducts best. That polarisation's ε₁ first rises through zero at 0.98 eV, but with an ε₂ of 18 that is too damped to count as a plasmon. The lowest zero that is sharp, or has little loss, is the plasmon at 16.00 eV.", "Up to 8 eV, the mean ε₂ of the transitions between bands has local peaks of 27 at 0.7 eV and 28 at 1.5 eV. For light polarised across c, the ε₂ of the transitions between bands is already over 1 at 0.3 eV, the lowest energy that is looked at, so no onset is given. A clear window, in which it stays under 1 just above the plasmon, is looked for only where the plasmon lies under 5 eV.", "At 633 nm, by axis, ε is 7.9 + 18i across c and 3.4 + 33i along c. Depending on the polarisation, it reflects 47% across c and 60% along c, a contrast of 13 points.", "The absorption of a small sphere of it in water has no strong, clear peak between 0.5 and 5 eV, but rises to 55 μm² per μm³ by 5 eV. The sphere's plasmon needs ε₁ near −3.5 and a small ε₂.", "From 2.19 eV to 3.34 eV, ε₁ is negative for one polarisation and positive for another, and that is the widest of several such stretches. But to count as hyperbolic it has to be larger in size than ε₂ in both, and no such range is 0.05 eV wide. Within that stretch it comes nearest at 2.44 eV, where ε is 6.3 + 19i across c and −3.0 + 23i along c."]}, "run_times": {"this_property": ["r²SCAN single point with independent-particle optics (8 atoms, 432 k-points, 53 empty bands, k·p interpolation between the k-points): 3.1 min on 4 vCPUs (AMD EPYC)."]}}